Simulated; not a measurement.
{"formula": "Nb7Co6", "space_group": "R-3m", "property": "magnetocrystalline anisotropy and orbital moments", "method": {"name": "r²SCAN with spin–orbit coupling, in the projected form, by second variation, summed by tetrahedra, without the spins' canting", "program": "dft", "known_error": "On 20 ferromagnetic metals in our tests, given their measured structures and orders, it had the measured easy direction for 16 and the anisotropy constant within a factor of two for 10, but another order can reverse its sign. r²SCAN has no unique form for spins that can tilt. On 60 random magnets with small cells, in the DFT code but with smearing, older PAW data and coarser k-meshes, the spin–orbit part in its multicollinear form, which we trust less, differed from the projected form's by a median of 21%, and had the other sign for 6."}, "notes": ["The anisotropy is for 0 K, and includes the dipolar energy. We haven't tested the orbital moments against measurements.", "An element's sites are numbered as they come in the structure.", "The remaining notes are on the crystal's structure and ground state.", "r²SCAN puts the magnetic metals Cr, Fe and Co too low in energy beside many of their compounds, so one that has been made can seem unstable, most of all where that element is among its competing phases.", "r²SCAN can give a metal moments that are too large, or that the real one lacks, and can choose the wrong order."], "caution": "The crystal's structure or ground state is in some doubt; see the notes after the results.", "structure": {"cell": {"a": 4.969, "c": 26.214}, "sites": [["Nb", "3a", 0, 0, 0], ["Nb", "6c", 0, 0, 0.1654], ["Nb", "6c", 0, 0, 0.3464], ["Nb", "6c", 0, 0, 0.4505], ["Co", "18h", 0.1626, 0.8374, 0.7452]], "relaxed_in": "r²SCAN", "starting_structure": "a calculated one from the Materials Project"}, "values": {"anisotropy_constant_MJ_per_m3": 0.46, "anisotropy_energy_meV_per_magnetic_atom": 0.089, "easy_axis": "b", "hard_axis": "[1 0.50 −0.05]", "direction_is_clear_of_the_k_point_error": true, "orbital_moments_μB": {"spins along b": {"Nb3": 0.0, "Nb4": -0.008, "Co": 0.062}, "spins along [211]": {"Nb3": -0.003, "Nb4": -0.005, "Co": 0.06}}}, "ground_state": {"method": "r²SCAN", "program": "dft", "energy_above_hull_meV_per_atom": 41, "magnetic_order": "antiferromagnetic"}, "notes_on_the_results": {"notes": ["In the calculated order, spins are opposed in 2/3 of the Co–Co pairs at 2.42 Å and in 2/3 at 2.54 Å. The real crystal's pattern can be another.", "Spin–orbit coupling is added to the collinear state by second variation. In r²SCAN the spin moments within atomic spheres are Nb3 ±0.05; Nb4 ±0.05; Co ±1.19 and ±1.04 μB.", "The easiest direction is b. Spins along [211] cost 0.089 meV per magnetic atom more, and along [1 0.50 −0.05], the hardest, 0.118. The barrier between the first two is K = 0.46 MJ/m³, to within about 0.08 from the k-points and how they are summed. The order has less symmetry than the crystal, and these directions are for one of its domains.", "In meV per magnetic atom, the energy along [211] less that along b is made of +0.051 from spin–orbit coupling in second variation with smearing, +0.030 from removing the smearing and +0.007 from the dipolar fields between the atoms (without a sample's shape). Half the change in each element's spin–orbit energy is Nb +0.045, Co +0.008. That splits what two elements cause together equally between them, and would add up to the first part if second order were exact. The shares leave out what removing the smearing adds, so they are at best a rough guide to which element causes the anisotropy.", "Orbital moments are means over a site's atoms, projected on orthogonalised (Löwdin) atomic orbitals, in second variation, and positive where parallel to the atom's spin.", "The dipolar part is summed over the spin density of the run without spin–orbit coupling. It leaves out each atom's field on itself, taking an atom to be all the points that lie nearest to it.", "In its projected form, r²SCAN sees the spin density only along the direction that is being tested, so a tilt of the spins away from that direction has no exchange field. Symmetry lets the spins cant when they lie along some of these directions. The projected form leaves out the energy of that canting, which can exceed the whole anisotropy, and reverse its sign.", "The finest k-mesh has 6,480 points. The directions' energies are summed on it by tetrahedra, which have no smearing but converge more slowly with the k-mesh. The density, the spin and orbital moments and the elements' shares have a Gaussian smearing of 0.1 eV. The PAW data and the cutoff, of 561 eV, are the defaults of the DFT code.", "The remaining notes are on the crystal's structure and ground state.", "In its magnetic order, a distortion strains the crystal by up to 1.7% and shifts atoms by up to 0.01 Å, which is averaged out in the structure that is given."]}, "run_times": {"this_property": ["r²SCAN single point (13 atoms, 240 k-points, spin-polarised): 87 s on 8 vCPUs (Intel Xeon).", "NumPy and SciPy, dipolar sum over the spin density: 6 s on 8 vCPUs (Intel Xeon).", "r²SCAN single point with force-theorem magnetic anisotropy, continued from the converged state, 2 runs (13 atoms, 240 k-points, spin-polarised): 14 min (1,920-point k-mesh for the non-self-consistent bands) and 39 min (6,480-point k-mesh for the non-self-consistent bands) on 8 vCPUs (Intel Xeon).", "Together these used 7.4 vCPU-hours."]}}